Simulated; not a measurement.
{"formula": "Ni3In2Te2", "space_group": "R-3m", "property": "orbital make-up of the electronic states", "method": {"name": "r²SCAN, with Löwdin's projections of the states", "program": "our DFT code", "known_error": "In our tests on 61 crystals, our DFT code and VASP agreed within 0.05 eV on a centre and 1 point on a share nine times in ten, but another choice of orbitals often changes a share by 10 to 60% of itself, and typically moves a centre by 0.1 eV, or by 0.3 for an early metal's d and 0.7 for a metal's p."}, "notes": ["Our DFT code projects the states on free atoms' orbitals, made orthogonal by Löwdin's method, and our own script averages over energy, so counts and shares are approximate.", "A shell's centre is the mean energy of the middle 80% of its filled states, over all its element's atoms, and its marks are the means around their 10% and 90% points. Its count includes its share of the bonds, so a formally empty shell has one too.", "Energies are from the Fermi level, and states are counted down to −12 eV, or −17 for In 5s, In 5p, Te 5s and Te 5p. A shell may have gaps between its marks, so its centre is a mean and needn't be a level. Weight in a distant band can pull a mark far out, and the centre too.", "Densities of states are of both spins, and are converged to about 5%, except beside narrow peaks and in dips. Those at the Fermi level are averaged over about 0.1 eV, so beside a steep edge they take in its tail.", "The rest of the states lies in shells that aren't named, such as most elements' outer s, or in no orbital, as between the atoms. Most metals' empty p shells aren't projected on, so their neighbours' counts and shares take in part of that weight.", "These states are calculated without spin–orbit coupling, which would split In 5p and Te 5p."], "caution": "The crystal's structure or ground state is in some doubt; see the notes after the results.", "structure": {"cell": {"a": 5.471, "c": 15.558}, "sites": [["Ni", "9d", 0.5, 0, 0.5], ["In", "3a", 0, 0, 0], ["In", "3b", 0, 0, 0.5], ["Te", "6c", 0, 0, 0.286]], "relaxed_in": "r²SCAN", "starting_structure": "a calculated one from the Alexandria database"}, "values": {"filled_shells": {"Ni 3d": {"electrons_per_atom": 8.9, "centre_eV": -1.82, "lower_mark_eV": -3.3, "upper_mark_eV": -0.8}, "In 5s": {"electrons_per_atom": 1.5, "centre_eV": -5.32, "lower_mark_eV": -7.6, "upper_mark_eV": -1.6}, "In 5p": {"electrons_per_atom": 2.0, "centre_eV": null, "lower_mark_eV": null, "upper_mark_eV": -1.1}, "Te 5s": {"electrons_per_atom": 1.8, "centre_eV": -12.11, "lower_mark_eV": -13.4, "upper_mark_eV": -6.0}, "Te 5p": {"electrons_per_atom": 4.2, "centre_eV": -4.13, "lower_mark_eV": -7.0, "upper_mark_eV": -1.1}}, "states_at_the_fermi_level_per_eV_per_atom": 0.49, "mean_states_per_eV_per_atom_in_ranges_from_the_fermi_level": {"−1.5 to 0 eV": 1.24, "−0.3 to 0 eV": 0.52, "0 to 0.3 eV": 0.46, "0 to 1.5 eV": 0.36}, "shares_at_the_fermi_level_percent": {"Ni 3d": 60, "Te 5p": 18, "In 5p": 11, "In 5s": 8, "the rest": 3}, "states_at_the_fermi_level_per_eV_per_atom_of_its_element": {"Ni 3d": 0.68, "In 5s": 0.13, "In 5p": 0.19, "Te 5s": 0.008, "Te 5p": 0.31}}, "ground_state": {"method": "r²SCAN", "program": "our DFT code", "energy_above_hull_meV_per_atom": 136, "magnetic_order": "ferromagnetic", "kind_of_order_is_decided_in_this_method": false}, "notes_on_the_results": {"notes": ["Part of In 5p lies far down, among the s bands, which pull its lower mark down to −10.4 eV, and can pull its centre too, which comes out at −3.74 eV, so neither is given as a value.", "Within 1.5 eV of the Fermi level the density of states, per eV and atom and averaged over about 0.1 eV, is highest (2.47) at −1.40 eV. It stays above half of that from −2.63 to −0.83 eV, which reaches beyond those 1.5 eV. Within 1.5 eV of the Fermi level it is lowest (0.26) at +1.35 eV.", "The remaining notes are on the crystal's structure and ground state.", "The magnetic order is undecided, since the lowest states are too close to rank with confidence. DFT often gives a metal weak moments that the real one lacks, so this one's may not be real."]}, "run_times": {"this_property": ["Our DFT code, r²SCAN single point with density of states (7 atoms, 8×8×8 k-mesh, 15×15×15 k-mesh for the density of states, spin-polarised): 52 s on 16 vCPUs (AMD EPYC)."]}}